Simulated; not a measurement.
{"property": "capture of carriers at a defect's level", "host": "β-Si₃N₄", "formula": "Si3N4", "space_group": "P6_3/m", "defect": "B on a site of Si next to P on a site of Si", "symbol": "B_Si–P_Si", "level": "(0/-1)", "series": ["Capture at the levels of B_Si–P_Si in β-Si₃N₄", "Capture at the (0/-1) level of B_Si in β-Si₃N₄, alone and with a neighbouring defect", "Capture at the (0/-1) level of P_Si in β-Si₃N₄, alone and with a neighbouring defect"], "method": "Every value is calculated by DFT, and not measured, in our plane-wave PAW DFT code. Each is under its method's name: the screened hybrid HSE06; DD-r²SCAN, which is r²SCAN with a share of 1/ε∞ = 0.248 of unscreened exact exchange; the middle-range hybrid HISS; or plain r²SCAN, whose gap is too narrow. The cell has 168 sites, on r²SCAN's lattice, with one mean-value k-point and smooth cutoffs centred on 480 eV (HSE06 and HISS) and 510 eV (DD-r²SCAN and r²SCAN). Each charge's start came from a search of many sites, shapes and spins in r²SCAN and HSE06, on an earlier build. HSE06 relaxed those starts. To find two states that a downhill path joins, one charge's structure is then given the other charge and relaxed. Each method relaxed both states at those spins, and followed each along the line through the minima, with closed shells kept unpolarised. Lower electronic states were searched for at both minima's structures, and not at the other points. The points take a looser SCF tolerance than the default, which moved a test's energy by under 0.2 meV. Where the carrier leaves its orbital on the defect, the difference of the two curves is extended as a straight line. Levels have Kumagai and Oba's correction (Phys. Rev. B 89, 195205), and count from that method's own band edges. The ions beyond the cell are added, as a second vibration that a point charge displaces, to the relaxation energies, Huang–Rhys factors, light, barriers and cross-sections. Cross-sections follow Alkauskas, Yan and Van de Walle (Phys. Rev. B 90, 075202), on each method's anharmonic curves. All take HSE06's electron–phonon coupling with the bands within 26 meV of the edge, uncorrected for the cell's charge, and a point charge's Sommerfeld factor at HSE06's harmonic mean mass. That analysis is by our own code. There is no spin–orbit coupling, dispersion term, vibrational entropy or narrowing of the gap by vibrations.", "lab_check": {"result": "This kind missed most of the marks that were set before it was compared with measurements. Only its levels passed. The figures are HSE06's, mostly for Si, Ge and GaN, and no gate oxide or silicon nitride was checked.", "levels": "Passed in HSE06 and DD-r²SCAN, and missed in the other two. 55 of 57 were found, and missed by 0.13 eV on average (10% of the gap), and by up to 0.67. DD-r²SCAN's missed by 0.13, HISS's by 0.18 and r²SCAN's by 0.28. Differences within a host missed by 0.14 eV, which is 90% of their mean size, though those over 0.2 eV had the right sign in 93% of pairs. The only three in oxides (Ga₂O₃ and ZnO) were all about 0.4 eV too shallow (34 to 71% of their depth). HSE06's gaps of GaN and AlN are 8% too narrow, and the other hybrids' 5 to 16% too wide. Oxides' gaps may be further off.", "relaxation_energies": "Missed. 20 were too large by 0.17 eV on average (53% of the measured mean), as an offset and not a factor, and the other hybrids' were larger still. In GaN about 0.07 eV of that comes from how the measured ones are defined. Changes within a host were good to 28%, and those over 0.1 eV had the right sign in 96% of pairs. Ten phonon energies were 37% too low, largely as they leave out the ions beyond the cell.", "light": "Missed. All 16 energies were too low, by 0.45 eV on average (17%; DD-r²SCAN's missed by 12% and HISS's by 11%) and by up to 1.3 in ZnO, though changes over 0.2 eV within a host all had the right sign. Ten widths in GaN were within 11% on average, but their order was unreliable.", "cross_sections": "Missed badly. 30 of 44 got a value. The 16 that release under three times their relaxation energy were off by a median factor of 10, and by up to 10⁵. The other 14 were off by a median factor of about 6,000, and by up to 10¹⁰ or more, nearly all too low, as were all 7 at attractive centres.", "barriers": "Missed. The cross-sections' own had a value for only 11, which missed by 0.02 eV on average, or as much as their size. Of the 16 classical barriers on the curves, 8 were under 0.1 eV, and the rest were 0.12 to 2.3 eV. So a high barrier or a small cross-section here doesn't show that the real capture is slow."}, "known_error": "A random sample, of 69 levels of 25 defects, was repeated in HSE06 in a cell about twice as large, at one k-point. In gaps over 2 eV the levels moved by 0.3% of the gap on average, the relaxation energies by 1.5% of their mean and the barriers by 5% of theirs. In narrower gaps those were 1.3%, 7% and 27%, the last mostly in a few cases. Cross-sections typically moved under twofold, but at worst by over 10⁵ (in Ge). By the later, fuller set of those repeats, about one in nine distances between the minima, and one in seven Huang–Rhys factors, moved by 10% or more. Searching 26 crossings in all coordinates changed their barriers by about 20% of their mean, and lowered 5 by over 0.1 eV. In a small cell, VASP's HSE06 repeated 172 sums of the two relaxation energies to 0.3% of their mean in the wider gaps, and to 0.5% in the narrower. In one more it ended in another electronic state, and was 55% higher. A barrier that rests on an extended curve is rough. Searching 61 defects again, with three times the random moves, found a lower state at 7 of their 183 stable charges (4%).", "definitions": "Q is the mass-weighted distance along the straight line from the higher charge's minimum (x = 0) to the lower's (x = 1). A charge's relaxation energy is its energy at the other's structure above its own minimum. Its phonon energy is from the cell's curvature along Q about that minimum, and its Huang–Rhys factor counts the phonons in its relaxation. A barrier on the curves is the least classical energy at which the two states meet, with the carrier at its band's edge. Tunnelling or a crossing off the line can make a real activation energy far lower, and a repulsive centre's field adds to it. Marcus's is (released − λ)²/4λ, for the mean relaxation energy λ, where the two are within twofold. A capture is inverted if it releases more than the final charge's relaxation energy. Light's energies are vertical ones, between the level and that band's edge. They're given where they lie in the gap and both charges keep the carrier on the defect, and don't show that it glows. A width is at half height, for a Gaussian. It takes one vibration along the line for all those in the cell, and so is narrower than they would give wherever soft and stiff ones both take part. A cross-section is for direct capture by many phonons alone, into one final structure, and is the coefficient over √(3kT/m), with the density-of-states mass. It leaves out capture through excited or hydrogen-like states, other vibrations, Auger capture and light, so a real one can be far larger. The carrier is taken to be in its band, though many oxides trap holes by themselves. A host's atom between the sites, with an empty site beside it, has sometimes just swung aside by about 1 Å, with its bonds whole. A small v is a vacancy.", "notes_with_values_in_HSE06_unless_they_name_another_method": ["Some of these results are doubtful; see the notes after them."], "band_gap_eV": {"HSE06": 5.77, "DD-r²SCAN": 6.95, "HISS": 6.62, "r²SCAN": 4.99}, "level_above_valence_band_eV": {"HSE06": 4.99, "DD-r²SCAN": 5.56, "HISS": 5.65, "r²SCAN": 4.28}, "distance_between_the_minima_u½Å": {"HSE06": 1.84, "DD-r²SCAN": 1.82, "HISS": 1.81, "r²SCAN": 1.83}, "longest_move_of_an_atom_Å": {"HSE06": 0.21, "DD-r²SCAN": 0.21, "HISS": 0.21, "r²SCAN": 0.21}, "part_of_each_relaxation_energy_from_ions_beyond_the_cell_eV": 0.21, "states": [{"charge": 0, "net_spin_μB": 0, "structure_in_HSE06": "One B lies on a 4-fold site of Si, with 4 N at 1.58 to 1.76 Å. One P lies on a 4-fold site of Si, with 4 N at 1.63 to 1.68 Å. Those two atoms are 3.03 Å apart.", "relaxation_energy_eV": {"HSE06": 1.96, "DD-r²SCAN": 2.08, "HISS": 2.11, "r²SCAN": 1.93}, "phonon_energy_meV": {"HSE06": 66, "DD-r²SCAN": 69, "HISS": 70, "r²SCAN": 66}, "Huang_Rhys_factor": {"HSE06": 28.0, "DD-r²SCAN": 29.0, "HISS": 29.0, "r²SCAN": 28.0}}, {"charge": -1, "net_spin_μB": 1, "structure_in_HSE06": "One B lies on a 4-fold site of Si, with 4 N at 1.59 to 1.61 Å. One P lies on a 4-fold site of Si, with 4 N at 1.67 to 1.78 Å. Those two atoms are 3.04 Å apart.", "relaxation_is_a_rough_one_from_an_extended_curve_in": "HSE06, DD-r²SCAN, HISS and r²SCAN", "relaxation_energy_eV": {"HSE06": 1.33, "DD-r²SCAN": 1.54, "HISS": 1.52, "r²SCAN": 1.31}, "phonon_energy_meV": {"HSE06": 63, "DD-r²SCAN": 68, "HISS": 68, "r²SCAN": 63}, "Huang_Rhys_factor": {"HSE06": 19.0, "DD-r²SCAN": 21.0, "HISS": 21.0, "r²SCAN": 19.0}}], "electron_capture": {"reaction": "B_Si–P_Si(0) + e⁻ → B_Si–P_Si(-1)", "centre": "neutral", "energy_released_eV": {"HSE06": 0.77, "DD-r²SCAN": 1.39, "HISS": 0.97, "r²SCAN": 0.71}, "barrier_rests_on_an_extended_curve_in": "HSE06, DD-r²SCAN, HISS and r²SCAN", "barrier_on_the_curves_eV": {"HSE06": 0.08, "DD-r²SCAN": 0.01, "HISS": 0.07}, "Marcus's_barrier_eV": {"HSE06": 0.12, "DD-r²SCAN": 0.02, "HISS": 0.1, "r²SCAN": 0.13}, "absorbed_light_that_frees_the_carrier_eV": {"HSE06": 2.73, "DD-r²SCAN": 3.47, "HISS": 3.08, "r²SCAN": 2.64}, "direct_multiphonon_cross_section_at_300_K_cm²": {"HSE06": 3.4e-15, "DD-r²SCAN": 2.8e-14, "HISS": 4.9e-15, "r²SCAN": 2.2e-15}, "its_range_among_the_hybrids_in_decades": 0.9, "in_HSE06": {"coupling_eV_per_u½Å": 0.081, "coupling_taken_at": "B_Si–P_Si(-1)", "Sommerfeld_factor_at_300_K": 1.0, "coefficient_at_300_K_cm³_per_s": 4.7e-08, "cross_section_cm²": {"150 K": 3.9e-15, "450 K": 3.6e-15}, "its_activation_energy_near_300_K_eV": 0.0}}, "hole_capture": {"reaction": "B_Si–P_Si(-1) + h⁺ → B_Si–P_Si(0)", "centre": "attractive", "energy_released_eV": {"HSE06": 4.99, "DD-r²SCAN": 5.56, "HISS": 5.65, "r²SCAN": 4.28}, "Marcus's_barrier_eV": {"HSE06": 1.71, "DD-r²SCAN": 1.95, "HISS": 2.03, "r²SCAN": 1.09}, "emitted_light_eV": {"HSE06": 3.04, "DD-r²SCAN": 3.48, "HISS": 3.55, "r²SCAN": 2.35}, "its_width_at_0_K_eV": {"HSE06": 0.89, "DD-r²SCAN": 0.93, "HISS": 0.95, "r²SCAN": 0.88}, "doubts_on_the_cross_section": "An attractive centre often captures much faster through its hydrogen-like states.", "direct_multiphonon_cross_section_at_300_K_cm²": {"HSE06": "under 1e-24", "DD-r²SCAN": "under 1e-24", "HISS": "under 1e-24", "r²SCAN": 9.5e-22}, "in_HSE06": {"coupling_eV_per_u½Å": 0.01, "coupling_taken_at": "B_Si–P_Si(-1)", "Sommerfeld_factor_at_300_K": 21.0}}, "agreement_between_methods": {"the_level_lies": {"in the gap's upper half": "HSE06, DD-r²SCAN, HISS and r²SCAN"}, "the_lower_barrier_on_the_curves_is": {"the electron's": "HSE06, DD-r²SCAN, HISS and r²SCAN"}, "the_electron's_capture_is": {"not inverted": "HSE06, DD-r²SCAN, HISS and r²SCAN"}, "the_hole's_capture_is": {"inverted": "HSE06, DD-r²SCAN, HISS and r²SCAN"}, "range_of_λ_among_the_hybrids_as_percent_of_its_mean": 10}, "atoms_in_HSE06": {"orbital_that_takes_the_carrier": "By Löwdin's projections at x = 0.5 and one k-point, which can make like atoms differ, it has 30% on P1 (mostly p), 12% on Si1 (mostly p), 7% on N4 (mostly p), 7% on B1 (mostly p) and 5% on N6 (mostly p), and 5% on the half of the atoms that is furthest from the defect.", "columns": "atom | place at x = 0, in Å from the defect's middle | move to x = 1, in Å | moments at x = 0 and 1, in μB | Bader charges likewise", "nearest_atoms": ["B1 | 1.11 0.76 -0.70 | 0.03 -0.01 0.00 | 0.00 0.04 | 2.25 2.25", "P1 | -1.11 -0.76 0.70 | -0.07 -0.02 -0.20 | 0.00 0.32 | 3.57 2.93", "N1 | 2.35 -0.22 -0.71 | 0.05 0.00 0.00 | 0.00 0.01 | -2.33 -2.33", "N2 | 1.05 1.63 0.62 | 0.05 0.01 0.00 | 0.00 0.00 | -2.33 -2.33", "N3 | 1.03 1.60 -2.04 | 0.06 0.02 -0.01 | 0.00 0.00 | -2.33 -2.32", "N4 | -0.31 -0.27 -0.64 | 0.15 0.09 -0.03 | 0.00 0.11 | -2.21 -2.25", "N5 | -0.36 -0.30 2.10 | -0.04 -0.01 -0.07 | 0.00 0.01 | -2.31 -2.28", "N6 | -1.34 -2.41 0.73 | 0.01 -0.06 0.04 | 0.00 0.07 | -2.31 -2.29", "N7 | -2.66 -0.10 0.73 | -0.05 0.06 0.02 | 0.00 0.07 | -2.32 -2.31", "Si1 | -1.11 -0.78 -2.13 | -0.02 0.01 0.11 | 0.00 0.13 | 3.18 3.11", "Si2 | -1.14 -0.80 3.62 | 0.00 0.01 -0.07 | 0.00 0.00 | 3.19 3.18", "Si3 | 0.05 -3.52 0.73 | 0.00 -0.01 0.01 | 0.00 0.02 | 3.18 3.18", "N8 | -0.32 -0.30 -3.59 | -0.02 0.00 0.04 | 0.00 0.00 | -2.39 -2.38"]}, "curves_in_HSE06": {"columns": "x | Q in u½Å | the cell's energy in eV above its own minimum, of B_Si–P_Si(0) | of B_Si–P_Si(-1). Brackets mark a point that the curve leaves out, as one charge's electrons are changing their state there or before it, and a dash one that wasn't obtained.", "points": ["-1.20 | -2.21 | 2.602 | –", "-0.89 | -1.63 | 1.401 | –", "-0.58 | -1.07 | 0.601 | –", "-0.28 | -0.52 | 0.141 | (1.247)", "0.00 | 0.00 | 0.000 | (0.981)", "0.25 | 0.46 | 0.111 | 0.673", "0.50 | 0.92 | 0.441 | 0.343", "0.75 | 1.38 | 0.990 | 0.094", "1.00 | 1.84 | 1.749 | 0.000", "1.31 | 2.41 | 2.975 | 0.167", "1.58 | 2.91 | 4.277 | 0.614", "1.87 | 3.43 | 5.827 | 1.408", "2.16 | 3.98 | (7.541) | 2.603"]}, "host_crystal": {"primitive_cell_Å": ["0.0000 0.0000 -2.9061", "3.8027 -6.5865 0.0000", "-7.6055 0.0000 0.0000"], "supercell_matrix": [[0, 2, 1], [0, 1, -1], [-4, -1, 0]], "nearest_image_Å": 13.2, "means_over_directions_in_r²SCAN": {"optical_permittivity": 4.02, "static_permittivity": 7.75, "mean_longitudinal_optical_phonon_meV": 130}, "masses_of_one_band_and_valley_in_HSE06": {"electron": {"density_of_states": 0.71, "harmonic_mean": 0.47}, "hole": {"density_of_states": 1.0, "harmonic_mean": 0.96}}}, "notes_on_the_results": {"notes_with_values_in_HSE06_unless_they_name_another_method": ["This B_Si–P_Si(0) lies 0.03 eV above the lowest that was found at that charge. The level between the two charges' lowest states is at 5.02 eV from the valence band's edge.", "B_Si–P_Si(-1) is never the lowest charge (a negative U), by at least 0.61 eV: 0 and -2 are equal at 4.41 eV from the valence band's edge."]}, "run_times": ["HSE06 relaxation and search for lower electronic states in our DFT code, 3 runs (168 atoms): 18 to 30 s each on one H100.", "HSE06 in our DFT code: both charges' relaxations, the points of both curves, and the searches for lower electronic states (168 atoms): 116 s on one H100.", "HSE06 relaxation of the perfect supercell, and band edges in the primitive cell, in our DFT code (168 atoms): 27 s on one H200.", "HSE06 electron–phonon couplings with the band edges in our DFT code (168 atoms): 95 s on one H100.", "DD-r²SCAN in our DFT code: both charges' relaxations, the points of both curves, and the searches for lower electronic states (168 atoms): 177 s on one H100.", "DD-r²SCAN relaxation of the perfect supercell, and band edges in the primitive cell, in our DFT code (168 atoms): 17 s on one H200.", "HISS in our DFT code: both charges' relaxations, the points of both curves, and the searches for lower electronic states (168 atoms): 167 s on one H100.", "HISS relaxation of the perfect supercell, and band edges in the primitive cell, in our DFT code (168 atoms): 37 s on one H200.", "r²SCAN in our DFT code: both charges' relaxations, the points of both curves, and the searches for lower electronic states (168 atoms): 421 s on 32 vCPUs (Intel Xeon 6975P-C).", "r²SCAN relaxation of the perfect supercell, and band edges in the primitive cell, in our DFT code (168 atoms): 12 s on 32 vCPUs (AMD EPYC)."]}